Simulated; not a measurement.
{"material": "amorphous Al₃O₃N", "defect": "Ti in place of Al", "method": "These results are calculated by density functional theory, in the hybrid HSE06 unless a key names another functional. The film is modelled by 6 periodic cells, with no surface, which were chosen from 12 for a low energy and a wide gap. First the learned potential PET-MAD-S 1.6 quenched them from the melt at about 60 K/ps, with springs to keep hot anions from pairing. r²SCAN then aged each by keeping whichever of over 100 local disturbances lowered it, and r²SCAN+rVV10 relaxed it to zero stress. Plain r²SCAN then relaxed its atoms once more. Each site is a random Al atom of a cell. The film only relaxes about the defect, and isn't melted or annealed with it, so an impurity that was there during growth may be bonded otherwise. Our plane-wave PAW DFT code relaxed each charge at fixed volume and spin, first in r²SCAN (500 eV) from distorted starts and from the neighbouring charges' structures, and then in HSE06 (450 eV) from the best of those, at the k-point (¼, ¼, ¼), with Γ too for the band edges. Spin–orbit coupling and zero-point motion are left out. Charged cells have Kumagai and Oba's correction, and vertical levels that of Gake et al., both in our own code, with the film's dielectric constants from perturbation theory in r²SCAN, at Γ in one to three of its cells.", "known_error": "In our tests, mostly on vacancies, H and main-group guests in oxides and nitrides, a site's thermodynamic level in HSE06 moved by 0.05 eV in VASP at the same structures (root mean square), by 0.2 in a cell four times as large, and by 0.2 with 60% more starts, which moved a mean of six sites by 0.1. Most hardly moved, and a few by 1 eV or more. Those starts moved HSE06's vertical levels by 0.4 eV, and formation energies in both HSE06 and r²SCAN by 0.2, apart from two sites in Si₃N₄. Where we compared them, HSE06's gaps of such cells lay from about 1.5 eV under measured ones (SiO₂ and AlN) to about 1 over (Nb₂O₅), so whether a level near an edge is in a real film's gap isn't settled.", "check_against_measurements": "We found no measured level of an identified defect in an amorphous nitride. In HSE06, eleven vertical levels in amorphous oxides were 0.9 eV from measured absorption, photoemission and detrapping energies (root mean square), which misses our bar of 0.6, though an absorption also has the attraction that these leave out. The error in a change was 1.2 eV, against 2.1 for predicting none. HSE06's thermodynamic levels in two silicate glasses failed against redox potentials in melts: under 80% of pairs were in order, and changes were worse than predicting none. A melt compensates each charge and these cells don't, and the errors follow the defect's charge, by about 1 eV for each unit.", "definitions": "A level is the Fermi level at which two relaxed charges are equal in energy, whatever barrier lies between them. A vertical level keeps the atoms of its first charge, and has no attraction between electron and hole. Each method's edges are its own highest filled and lowest empty levels of the same cell with nothing added. They can be tail states, and they and the film's own traps can lie on the miscoordinated atoms that a fast quench leaves. U is the level at which a charge gains an electron less that at which it loses one. It is given only at sites where every carrier is on or beside the defect, and the spin on the Ti changes in both steps with no bond between anions made or broken, so its mean needn't be the difference of the mean levels. A carrier counts as spread if under about half of it lies in a sphere of 15 atoms' volume. So small a cell can't hold a shallow, hydrogen-like state. A state with no unpaired electron is spin-restricted. Each method has its own state of each charge, which is the lowest that it found, except that one with a spread carrier has to be 0.7 eV lower to count, and one with a carrier trapped elsewhere 0.5 eV. Charges that weren't tried can be lower, as the film itself can trap further carriers. A bond is any contact within 0.45 Å of the covalent radii's sum that no third atom bridges at over 80°. Formation energies have the Fermi level at the method's own valence edge, and exchange atoms with ω-Ti and fcc Al. They leave out what the glass itself gained, where undoing the defect shows a gain. If the Ti held all the change, its formal valence would be the charge plus 3. An atom's spin or share is that in its Voronoi cell.", "charges_tried": ["+1", "0", "−1"], "site": "5 of 6", "place_angstrom": [9.08, 4.17, 2.27], "bonds_of_the_Al_that_was_there_in_r2scan": "O at 1.74, O at 1.75, O at 1.77, N at 1.90 Å", "the_host_cells_atoms_by_number_of_bonds_in_r2scan": {"Al": {"4": 36, "5": 11, "6": 1}, "N": {"3": 1, "4": 15}, "O": {"2": 4, "3": 42, "4": 2}}, "structure_before_relaxing_made_from_the_r2scan_host": {"lattice_angstrom": [[10.747, 0.063, -0.013], [0.063, 10.607, -0.083], [-0.013, -0.084, 10.771]], "positions_angstrom": {"Al1": [4.97, 9.15, 8.51], "Al2": [7.06, 2.81, 0.68], "Al3": [4.66, 8.44, 1.82], "Al4": [0.0, 4.82, 3.97], "Al5": [1.04, 0.52, 3.96], "Al6": [10.38, 3.43, 6.96], "Al7": [1.44, 8.41, 1.84], "Al8": [4.09, 1.99, 5.47], "Al9": [0.85, 1.63, 9.69], "Al10": [5.42, 4.84, 6.06], "Al11": [10.29, 10.41, 0.1], "Al12": [6.52, 3.32, 3.67], "Al13": [8.09, 8.86, 5.52], "Al14": [4.03, 7.39, 6.82], "Al15": [5.73, 10.06, 4.16], "Al16": [8.5, 2.11, 8.92], "Al17": [7.48, 10.3, 1.66], "Al18": [2.21, 3.86, 5.64], "Al19": [1.38, 2.98, 1.75], "Al20": [2.85, 3.93, 10.62], "Al21": [6.45, 6.98, 9.17], "Al22": [5.55, 5.58, 1.44], "Al23": [3.93, 1.57, 8.52], "Al24": [3.11, 9.58, 5.5], "Al25": [1.36, 7.62, 8.22], "Al26": [2.93, 4.55, 7.99], "Al27": [8.13, 5.8, 4.82], "Al28": [8.09, 5.38, 10.43], "Al29": [6.74, 0.98, 6.61], "Al30": [8.04, 4.92, 7.69], "Al31": [2.77, 5.56, 2.85], "Al32": [5.24, 0.34, 0.28], "Al33": [8.39, 7.1, 2.32], "Al34": [9.85, 7.68, 10.35], "Al35": [8.19, 9.63, 8.49], "Al36": [1.31, 1.1, 6.67], "Al37": [2.24, 10.04, 9.14], "Al38": [3.59, 6.93, 9.96], "Al39": [9.07, 2.25, 4.69], "Al40": [5.78, 6.73, 4.04], "Al41": [5.72, 4.04, 9.25], "Al42": [9.47, 7.08, 7.56], "Al43": [1.74, 6.68, 5.58], "Al44": [10.71, 9.27, 6.23], "Al45": [2.51, 0.35, 1.35], "Al46": [4.35, 2.81, 2.24], "Al47": [9.7, 10.02, 3.06], "N48": [9.24, 5.75, 3.33], "N49": [5.91, 3.66, 1.81], "N50": [2.95, 3.99, 1.75], "N51": [4.0, 3.32, 9.25], "N52": [6.61, 4.83, 4.68], "N53": [4.24, -0.02, 9.52], "N54": [9.12, 3.63, 8.21], "N55": [8.16, 6.39, 8.83], "N56": [1.42, 10.25, 5.49], "N57": [4.75, 7.25, 8.58], "N58": [3.85, 3.96, 6.37], "N59": [9.0, 8.8, 7.11], "N60": [6.22, 5.45, 10.39], "N61": [1.72, 5.2, 4.48], "N62": [1.32, 0.25, -0.03], "N63": [2.1, 1.23, 8.31], "O64": [7.52, 2.08, 5.53], "O65": [9.13, 9.28, 9.92], "O66": [1.01, 9.34, 7.9], "O67": [10.09, 1.07, 3.94], "O68": [2.93, 7.86, 5.21], "O69": [4.04, 9.2, 6.99], "O70": [0.74, 9.66, 2.88], "O71": [10.42, 1.7, 6.7], "O72": [3.06, 9.29, 1.68], "O73": [5.86, 9.45, 1.0], "O74": [5.13, 6.57, 5.79], "O75": [7.7, 0.71, 8.09], "O76": [1.78, 1.45, 2.58], "O77": [8.43, 8.83, 2.4], "O78": [6.71, 9.99, 5.69], "O79": [4.35, 7.02, 0.79], "O80": [6.93, 2.8, 9.66], "O81": [8.91, 5.81, 6.4], "O82": [6.84, 1.05, 0.6], "O83": [5.02, 1.48, 6.99], "O84": [0.05, 3.76, 2.51], "O85": [1.3, 4.02, 7.21], "O86": [2.51, 6.42, 7.27], "O87": [9.2, 0.27, 1.57], "O88": [2.66, 5.43, 9.67], "O89": [10.09, 3.72, 5.17], "O90": [0.35, 7.38, 6.38], "O91": [10.68, 6.99, 8.93], "O92": [6.71, 6.59, 2.32], "O93": [8.23, 2.95, 3.2], "O94": [8.49, 3.98, 0.65], "O95": [4.47, 5.87, 3.07], "O96": [2.22, 2.11, 5.33], "O97": [6.73, 0.32, 3.23], "O98": [5.18, 8.48, 3.53], "O99": [2.46, 8.22, 9.53], "O100": [0.21, 8.56, 0.61], "O101": [9.58, 9.32, 4.72], "O102": [4.84, 2.6, 3.97], "O103": [6.29, 4.57, 7.62], "O104": [1.75, 6.79, 2.25], "O105": [9.85, 1.3, 9.79], "O106": [1.32, 3.09, -0.06], "O107": [6.67, 8.85, 8.88], "O108": [7.43, 7.43, 4.73], "O109": [4.07, 1.28, 1.29], "O110": [8.97, 6.67, 0.65], "O111": [4.11, 0.18, 4.8], "Ti112": [9.08, 4.17, 2.27]}}, "gap_in_hse06_ev": 4.52, "gap_in_r2scan_ev": 3.7, "levels": [{"charges": "+1/0", "above_valence_edge_in_hse06_ev": 2.26, "below_conduction_edge_in_hse06_ev": 2.26, "above_valence_edge_in_r2scan_ev": 1.84}, {"charges": "0/−1", "above_valence_edge_in_hse06_ev": 3.88, "below_conduction_edge_in_hse06_ev": 0.65, "above_valence_edge_in_r2scan_ev": 3.26}], "vertical_levels": [{"from_charge": "+1", "to_charge": "0", "above_valence_edge_in_hse06_ev": 3.76, "below_conduction_edge_in_hse06_ev": 0.76}, {"from_charge": "0", "to_charge": "+1", "above_valence_edge_in_hse06_ev": 0.72, "below_conduction_edge_in_hse06_ev": 3.8}, {"from_charge": "0", "to_charge": "−1", "above_valence_edge_in_hse06_ev": 5.0, "below_conduction_edge_in_hse06_ev": -0.48, "notes_on_hse06": ["Here it lies within the conduction band."]}, {"from_charge": "−1", "to_charge": "0", "above_valence_edge_in_hse06_ev": 2.71, "below_conduction_edge_in_hse06_ev": 1.81}], "u_by_charge_in_hse06_ev": {"0": 1.62}, "states_in_hse06": [{"charge": "+1", "unpaired_electrons": 0, "lowest_of_the_charges_tried_at_fermi_levels": "below 2.26 eV", "formation_energy_in_r2scan_ev": -0.8, "correction_included_in_hse06_ev": 0.31, "bonds_of_the_added_Ti": "O at 1.75, O at 1.83, O at 1.84, N at 1.94 Å", "other_minima": [{"uncorrected_energy_over_this_in_hse06_ev": 0.09, "unpaired_electrons": 0}], "unpaired_electrons_tried_in_either_method": [0], "starts": {"HSE06": 2, "r²SCAN": 8}, "largest_force_ev_per_angstrom": 0.015, "relaxed_positions_of_atoms_that_moved_over_0.15_angstrom": {"Al12": [6.59, 3.18, 3.82], "Al39": [9.24, 2.19, 4.93], "O71": [10.35, 1.79, 6.53]}}, {"charge": "0", "unpaired_electrons": 1, "carriers": "on or beside the defect", "lowest_of_the_charges_tried_at_fermi_levels": "above 2.26 eV and below 3.88 eV", "formation_energy_in_r2scan_ev": 1.04, "bonds_of_the_added_Ti": "O at 1.86, O at 1.97, O at 2.01, O at 2.06, O at 2.29 Å", "atoms_with_most_spin": [{"atom": "Ti112", "spin": 0.88}], "other_minima": [{"uncorrected_energy_over_this_in_hse06_ev": 0.22, "unpaired_electrons": 1}], "unpaired_electrons_tried_in_either_method": [1], "starts": {"HSE06": 3, "r²SCAN": 10}, "largest_force_ev_per_angstrom": 0.019, "relaxed_positions_of_atoms_that_moved_over_0.15_angstrom": {"Al2": [6.94, 2.84, 0.59], "Al4": [-0.12, 4.79, 3.82], "Al12": [6.58, 3.45, 3.61], "Al28": [8.21, 5.19, 10.52], "Al39": [9.14, 2.21, 4.96], "N48": [9.44, 6.14, 3.56], "O64": [7.62, 2.06, 5.8], "O67": [10.11, 1.18, 3.8], "O71": [10.39, 1.77, 6.53], "O77": [8.51, 8.85, 2.24], "O80": [6.8, 2.71, 9.58], "O84": [0.03, 3.6, 2.48], "O87": [9.28, 0.41, 1.55], "O93": [8.22, 2.77, 3.4], "O94": [8.55, 3.61, 0.57], "O97": [6.84, 0.16, 3.31], "O101": [9.51, 9.48, 4.78], "O110": [9.07, 6.52, 0.69], "Ti112": [9.37, 2.37, 1.99]}}, {"charge": "−1", "unpaired_electrons": 2, "carriers": "on or beside the defect", "lowest_of_the_charges_tried_at_fermi_levels": "above 3.88 eV", "formation_energy_in_r2scan_ev": 4.31, "correction_included_in_hse06_ev": 0.12, "bonds_of_the_added_Ti": "O at 1.96, O at 2.09, O at 2.11, O at 2.13, O at 2.39 Å", "atoms_with_most_spin": [{"atom": "Ti112", "spin": 1.59}], "unpaired_electrons_tried_in_either_method": [0, 2], "starts": {"HSE06": 1, "r²SCAN": 14}, "largest_force_ev_per_angstrom": 0.018, "relaxed_positions_of_atoms_that_moved_over_0.15_angstrom": {"Al4": [-0.13, 4.8, 3.81], "Al12": [6.58, 3.47, 3.59], "Al28": [8.16, 5.26, 10.53], "Al39": [9.1, 2.24, 4.87], "N48": [9.43, 6.16, 3.59], "O64": [7.63, 2.06, 5.8], "O80": [6.79, 2.71, 9.59], "O93": [8.2, 2.82, 3.4], "O94": [8.52, 3.74, 0.49], "O97": [6.82, 0.17, 3.3], "O101": [9.52, 9.46, 4.79], "O108": [7.34, 7.51, 4.85], "Ti112": [9.36, 2.37, 1.89]}}]}